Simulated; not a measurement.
{"molecule": "Y(NH2)3", "what": "The cross section and rate for the ionisation of triamidoyttrium by electrons, with its polarisability, in the gas", "formula": "H6N3Y", "ligands": {"NH2": "amido"}, "about": "Each species is calculated as one molecule in vacuum, in its lowest form found. Molecules are chosen to fill series, and some have never been made.", "series": ["The ions of M(NH2)3, in the gas", "The ions of YX3, in the gas", "The ions of YH₃₋ₙ(NH2)ₙ, in the gas", "The ions of YEt₃₋ₙ(NH2)ₙ, in the gas", "The ions of YBr₃₋ₙ(NH2)ₙ, in the gas", "The ions of Y(NH2)ₙ, in the gas", "The ions of Y(NH2)₃₋ₙ(NMe2)ₙ, in the gas", "The ions of Y(NH2)₃₋ₙ(OEt)ₙ, in the gas"], "method": {"structure": "The lowest form found of the neutral, a singlet, from starts that the learned potential OrbMol-v2 proposed. It was relaxed in ωB97X-D3(BJ), in PySCF.", "cross_section": "The binary-encounter-Bethe (BEB) model of Kim and Rudd (Phys. Rev. A 50, 3954), a formula with no fitted constant, on the binding and kinetic energies of Hartree–Fock orbitals from PySCF 2.15.1. Those are in def2-TZVP. The level with the largest share (100%) of the orbital that ωB97X-D3(BJ)'s ion lacks is moved to ωB97M-V's vertical ionisation energy, as is any that lies above that, and the others keep Hartree–Fock's energies, which are often too deep. The rates depend strongly on those levels, so they're rougher than the peak. It's the total over all the ions that a collision gives, but leaves out excitation followed by autoionisation. Orbitals of like energies are listed together. Atoms beyond Ne have that basis uncontracted, and SBKJC core potentials, after Huo and Kim (Chem. Phys. Lett. 319, 576). Ionisation from those cores is left out.", "on_G₀W₀'s_levels": "The same sum, on ωB97X-D3(BJ)'s orbitals in that basis, with their binding energies from PySCF's G₀W₀ (density-fitted, by analytic continuation), and with no level moved. Each estimates a band of the photoelectron spectrum, without spin–orbit coupling, though beyond about 20 eV a real band often breaks up into satellites. Levels that DFT puts deeper than 40 eV only keep DFT's energies, and are marked so. A level's make-up is Löwdin's, in the free atoms' orbitals.", "dipole_and_polarisability": "ωB97M-V without its VV10 term, in PySCF, with all electrons in x2c-TZVPPall and diffuse functions. The polarisability is the electronic part alone, from the dipole in small static fields."}, "checks_against_measurements": ["On 1 measured peak cross section of a transition metal's compound, BEB on Hartree–Fock's levels is off by 0.30 Å² (2.0%), but that is too few to judge. BEB on G₀W₀'s levels is off by 9.7%.", "The rates, and the cross sections away from the peak, aren't checked.", "On 23 measured first photoelectron bands of transition metals' compounds (mostly closed shells), G₀W₀ is off by a mean of 0.25 eV (2.6%) and at most 0.7 eV, which passes the limit of 5% that was set beforehand. Their deeper levels aren't checked.", "On 16 measured polarisabilities (of hydrides, halides, three metallocenes and OsO4), ωB97M-V is off by a mean of 0.31 Å³ (3.6%), which passes the limit of 6% that was set beforehand, as do its trends. It had no case like this one, so this counts as unchecked."], "vertical_ionisation_energy_eV": {"ωB97M-V": 8.73, "PBE0-D3(BJ)": 8.08, "r²SCAN-D4": 7.74, "B2GP-PLYP-D3(BJ)": 8.48, "CCSD(T)": 8.75}, "Hartree–Fock_orbitals_[binding_eV,kinetic_eV,electrons]": [[9.5, 36.8, 2, "moved to the ionisation energy"], [9.8, 36.3, 4], [12.7, 43.6, 4], [13.5, 39.5, 2], [16.1, 34.2, 6], [28.5, 49.4, 6], [34.8, 35.9, 6], [59.7, 24.3, 2], [421.4, 601.9, 6]], "BEB_cross_section_Å²": {"10 eV": 0.255, "12 eV": 1.12, "15 eV": 2.65, "20 eV": 5.37, "30 eV": 8.87, "50 eV": 11.9, "70 eV": 12.6, "100 eV": 12.3, "200 eV": 9.83, "500 eV": 5.81, "1000 eV": 3.53}, "its_peak": {"eV": 75, "Å²": 12.6}, "BEB_rate_coefficient_for_Maxwellian_electrons_m³_per_s": {"kT = 2 eV": {"value": 5.4e-16, "with_the_methods'_highest_and_lowest_ionisation_energies": [5.3e-16, 7.8e-16]}, "kT = 3 eV": {"value": 3.7e-15, "with_the_methods'_highest_and_lowest_ionisation_energies": [3.6e-15, 4.6e-15]}, "kT = 5 eV": {"value": 2e-14, "with_the_methods'_highest_and_lowest_ionisation_energies": [2e-14, 2.3e-14]}, "kT = 10 eV": {"value": 9.4e-14, "with_the_methods'_highest_and_lowest_ionisation_energies": [9.4e-14, 1e-13]}}, "on_G₀W₀'s_levels": {"G₀W₀_levels_[binding_eV,kinetic_eV,electrons,make-up]": [[8.7, 37.8, 2, "97% N 2p"], [9.0, 37.1, 4, "84% N 2p"], [11.5, 44.8, 4, "72% N 2p"], [12.3, 40.2, 2, "72% N 2p"], [15.2, 35.0, 6, "63% N 2p, 33% H 1s"], [24.8, 50.2, 6, "59% N 2s, 30% H 1s"], [31.6, 35.7, 6, "94% Y 4p"], [52.7, 24.4, 2, "97% Y 4s", "DFT's"], [390.3, 601.4, 6, "100% N 1s", "DFT's"]], "BEB_cross_section_Å²": {"10 eV": 0.519, "12 eV": 1.57, "15 eV": 3.48, "20 eV": 6.57, "30 eV": 10.4, "50 eV": 13.6, "70 eV": 14.2, "100 eV": 13.8, "200 eV": 10.9, "500 eV": 6.41, "1000 eV": 3.88}, "its_peak": {"eV": 72, "Å²": 14.2}, "BEB_rate_coefficient_for_Maxwellian_electrons_m³_per_s": {"kT = 2 eV": 7.6e-16, "kT = 3 eV": 4.9e-15, "kT = 5 eV": 2.6e-14, "kT = 10 eV": 1.1e-13}, "agreement": "Its first level, at 8.72 eV, is within 1% of ωB97M-V's vertical ionisation energy. Its peak is 13% above that on Hartree–Fock's levels, and its rate at kT = 3 eV is 33% above theirs."}, "in_ωB97M-V": {"dipole_moment_D": 0.0, "mean_polarisability_Å³": 10.6}, "atoms_in_ωB97X-D3(BJ)_Å": "Y 0.000 0.000 0.000; N 1.580 0.540 -1.371; H 2.578 0.475 -1.203; H 1.479 0.908 -2.310; N 0.485 -0.768 1.961; H 1.409 -0.928 2.346; H -0.170 -1.043 2.683; N -2.066 0.230 -0.590; H -2.889 0.003 -0.044; H -2.408 0.591 -1.474", "run_times": ["ωB97X-D3(BJ) relaxations of a neutral species, with its vibrations, and its single points in four functionals and with spin–orbit coupling, and its ions at that structure, its Hartree–Fock orbitals and its dipole in small fields, in PySCF (10 atoms): 656 s on 4 vCPUs (AMD EPYC).", "ωB97X-D3(BJ) single points of a neutral and its cation, with the neutral's Hartree–Fock orbitals and G0W0 levels, in PySCF (10 atoms): 32 s on 4 vCPUs (AMD EPYC)."]}